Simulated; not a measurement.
{"formula": "TaO2", "space_group": "Pbca", "property": "band gap", "method": {"name": "HSE06, without phonons or spin–orbit coupling, but for the values that name the coupling", "program": "dft"}, "notes": ["The change that spin–orbit coupling makes to the gap is from HSE06 made self-consistent with it.", "In our tests on 16 gaps under 4 eV, HSE06 with the coupling was 0.2 eV narrower than measured on average, and it can be 1 eV narrower in an ionic crystal."], "caution": "The crystal's structure or ground state is in some doubt; see the notes after the results.", "structure": {"cell": {"a": 5.293, "b": 9.224, "c": 5.696}, "sites": [["Ta", "8c", 0.0934, 0.1207, 0.111], ["O", "8c", 0.0707, 0.7417, 0.1083], ["O", "8c", 0.2543, 0.5027, 0.3606]], "relaxed_in": "r²SCAN", "starting_structure": "a guess, made by putting other elements into another crystal's structure, and relaxing or resizing it with learned potentials"}, "values": {"band_gap_eV": 0.48, "gap_type": "direct", "valence_top_at": "Γ", "conduction_bottom_at": "Γ", "least_direct_gap_eV": 0.48, "band_gap_with_spin_orbit_eV": 0.42, "least_direct_gap_with_spin_orbit_eV": 0.42}, "measured": ["Measured on TaO2 (P42/mnm): band gap 0.3 eV (film, spectroscopic ellipsometry)."], "ground_state": {"method": "r²SCAN", "program": "dft", "energy_above_hull_meV_per_atom": 50, "band_gap_eV": 0.0, "band_gap_with_spin_orbit_eV": 0.0, "magnetic_order": "none"}, "notes_on_the_results": {"notes": ["The remaining notes are on the crystal's structure and ground state.", "Another structure of this formula, in space group I4_1/a, lies 11 meV per atom below the crystal.", "The ground state's bands, in r²SCAN, touch or overlap only slightly, and that functional can close a real gap.", "Spin–orbit coupling takes the ground state's density of states at the Fermi level from 0.05 to 0.01 per eV per atom."], "on_the_method": {"known_error": "In our tests on 27 semiconductors to which it gave under 1 eV, HSE06 missed the measured gap by 0.2 eV on average."}}, "run_times": {"this_property": ["HSE06 single point with band energies, 6 runs (24 atoms): from 25 s (18 k-points, bands at 4 k-points) to 46 s (54 k-points, bands at 5 k-points) on 16 vCPUs (AMD EPYC), summing to 3.8 min.", "HSE06 single point, 3 runs (24 atoms): from 32 s (18 k-points) to 65 s (75 k-points) on 16 vCPUs (AMD EPYC), summing to 2.6 min.", "HSE06+SOC single point with band energies, 2 runs (24 atoms, 54 k-points): 5.3 min (bands at 2 k-points) and 6.2 min (bands at 5 k-points) on 16 vCPUs (AMD EPYC).", "Together these used 4.8 vCPU-hours."]}}